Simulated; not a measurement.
{"formula": "PrBiCu2O2S2", "space_group": "P4mm", "property": "refractive index and optical absorption", "method": {"name": "r²SCAN by independent particles, moved to HSE06's gap, without excitons, local fields, phonons or spin–orbit coupling", "program": "Our DFT code (and our DFT code for the ground state's spin–orbit coupling)", "known_error": "We have no test with 4f electrons held in the core, and in our tests on 54 other crystals with direct gaps over 1.2 eV, it missed the refractive index measured below the gap by 3% on average."}, "notes": ["The remaining notes are on the crystal's structure and ground state.", "Pr is calculated as trivalent, with its 4f electrons held in the core, so their moment and levels are left out. Its PAW file is pslibrary's, regenerated with an added f projector that was set by agreement with VASP.", "Pr's filled 4f level can really lie above the anions' bands, and narrow the gap greatly.", "The ground state's two gaps alone don't show whether spin–orbit coupling has inverted the bands.", "r²SCAN puts Cu's and Ag's filled d levels too high, so such a compound's gap is typically 0.6 to 1.1 eV too narrow, and can close.", "With spin–orbit coupling a gap in r²SCAN is usually too narrow, unless the bands are inverted, so it needn't be nearer the real one than the gap without."], "caution": "Some of these results are doubtful; see the notes after them.", "structure": {"cell": {"a": 3.905, "c": 8.579}, "sites": [["Pr", "1a", 0, 0, 0], ["Bi", "1b", 0.5, 0.5, 0.2956], ["Cu", "2c", 0.5, 0, 0.6586], ["O", "2c", 0.5, 0, 0.1601], ["S", "1a", 0, 0, 0.5081], ["S", "1b", 0.5, 0.5, 0.8331]], "relaxed_in": "r²SCAN", "starting_structure": "a calculated one from the Open Quantum Materials Database"}, "values": {"refractive_index_at_long_wavelengths": 2.78, "electronic_permittivity": 7.74, "refractive_index_at_589_nm": 3.02, "refractive_index_at_589_nm_by_polarisation": {"across c": 2.98, "along c": 3.11}, "birefringence_at_long_wavelengths": 0.082, "birefringence_at_589_nm": 0.13, "abbe_number": null, "onset_of_direct_absorption_at_1_per_μm_eV": 1.59, "onset_above_band_gap_eV": 0.04, "onset_of_direct_absorption_at_10_per_μm_eV": 2.85, "direct_absorption_at_589_nm_per_μm": 2.9, "efficiency_of_an_ideal_solar_cell_0.5_μm_thick_by_direct_absorption_percent": 28.7}, "ground_state": {"method": "r²SCAN", "program": "Our DFT code, and our DFT code for spin–orbit coupling", "energy_above_hull_meV_per_atom": 0, "magnetic_order_without_4f_moments": "none"}, "notes_on_the_results": {"notes": ["Every transition is moved up by 0.66 eV, which makes the least direct gap 1.56 eV, as in HSE06. That is also its band gap, to within 0.02 eV.", "The transition across r²SCAN's least direct gap, at Z, is allowed: its Kane energy 2|p|²/m is 1.01 eV, as a mean over polarisations (1.5 across c and 0.00 along c). That is summed over the 2 transitions within about 0.03 eV of the lowest.", "Some polarisation reaches 1 per μm at 1.57 eV, and at 2.08 eV all of them do, a spread of 0.51 eV. By axis, it is first reached at 1.57 eV across c and 2.08 eV along c.", "Up to 9 eV, the mean ε₂, smoothed by 0.1 eV, has peaks of 6.9 at 3.5 eV, 8.6 at 4.7 eV and 11 at 6.9 eV.", "Light of 589 nm lies above the direct gap, so the index there is the real part of a complex one, which we haven't tested and which can change fast with the wavelength. The mean index rises by 0.1779 from 656 to 486 nm, for an Abbe number of 11.4, which doesn't count, since the crystal absorbs at or near those wavelengths.", "The mean indices, the absorption, its onsets and the efficiency are from n and k averaged over the three principal polarisations, whose permittivities are the eigenvalues of the complex tensor. The electronic permittivity is the mean of those eigenvalues in the static limit, and so needn't be the mean index squared. At 589 nm the three polarisations have indices of 2.98, 2.98 and 3.11, and coefficients 4πk/λ of 3.7, 3.7 and 1.3 per μm. Where the polarisations differ much, a real film or powder can be far from their mean, depending on its grains' size and orientation.", "Sunlight (AM1.5G) offers 27.3 mA/cm² above the band gap of 1.55 eV, of which a film 500 nm thick on a mirror, with no reflection at its front, absorbs 25.0. With only the radiative loss of a perfect absorber with that gap, a film's efficiency would be 28.7%.", "With Bi, spin–orbit coupling could lower the edge by anything from almost nothing to about 1.2 eV, and no value from this spectrum is corrected for that. If p, d or f levels of Bi form a band edge, spin–orbit coupling mixes them, which can shrink the spread between polarisations. The 4f electrons of Pr are held in the core, so every transition from or to them is missing, and the real crystal can absorb light below these onsets.", "Spin–orbit coupling, which is left out, may take much of so narrow a gap or invert it, which would make this spectrum's edge false.", "The onsets share the error of HSE06's gap. We have no test on a narrow gap among heavy atoms with 4f electrons in the core, and in our tests on 56 compounds of Tl, Pb or Bi, HSE06 without spin–orbit coupling missed the measured gap by 0.5 eV on average, and was usually too wide.", "The remaining notes are on the crystal's structure and ground state.", "The earlier builds can't add it with PAW files that hold 4f electrons in the core. The two runs' gaps are 0.66 eV with the coupling and 0.89 eV without it. The gap with the coupling is given as it stands, so its difference from the ground state's own gap includes the change of PAW data."]}, "run_times": {"this_property": ["Our DFT code, HSE06 single point with band energies (8 atoms, 128 k-points, bands at 1 k-point): 60 s on 16 vCPUs (Intel Xeon).", "Our DFT code, r²SCAN single point with independent-particle optics (8 atoms, 256 k-points, 128-point k-mesh for the optics, 77 bands, k·p interpolation between the k-points): 61 s on 4 vCPUs (Intel Xeon).", "Our DFT code, r²SCAN single point with independent-particle optics (8 atoms, 256 k-points, 1 k-point for the optics, 17 empty bands): 31 s on 4 vCPUs (Intel Xeon).", "Together these used 22 vCPU-minutes."]}}